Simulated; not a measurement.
{"formula": "Mg(OH)2", "space_group": "P-3m1", "property": "the elastic constants, and the bulk, shear and Young's moduli", "method": {"name": "small strains, starting from the crystal as relaxed in LAK", "program": "VASP 6.6.1", "run_in": "LAK", "as_run": ["VASP strained the relaxed crystal, in LAK."], "by_quantity": ["bulk modulus: LAK, Hill's mean"], "in_general": "The cell is strained slightly along each independent direction, its atoms are relaxed, and the elastic constants are read from the stresses, in the ground state's own method and magnetic order. The moduli are Hill's means for a dense polycrystal at 0 K. They say how a perfect crystal gives at first, and nothing of when it yields or breaks. Our DFT code, VASP or ABINIT gives the forces and stresses, and our own scripts fit the constants to them. Outside our DFT code they also relax the atoms, and they correct VASP's stress for its cutoff."}, "notes": ["VASP strained the relaxed crystal, in LAK."], "values": {"bulk_modulus_in_GPa": 58, "shear_modulus_in_GPa": 43, "Young's_modulus_in_GPa": 103}, "structure": {"cell": {"a": 3.146, "c": 4.702}, "sites": [["Mg", "1a", 0, 0, 0], ["O", "2d", "1/3", "2/3", 0.2195], ["H", "2d", "1/3", "2/3", 0.4234]], "relaxed_in": "LAK", "starting_structure": "a measured one from the Crystallography Open Database"}, "notes_on_the_results": {"notes": ["Elastic constants in GPa (atoms relaxed under strains of about 1%, x along a and y in the plane of a and b): C₁₁ = 176, C₁₂ = 49.6, C₁₃ = 16.2, C₃₃ = 69.5, C₄₄ = 28.2, C₁₄ = −0.9.", "A polycrystal, by Hill's mean: bulk modulus 57.8 GPa, shear modulus 42.7 GPa, Young's modulus 103 GPa, Poisson's ratio 0.20."]}, "run_times": {"this_calculation": ["The learned potential PET-OMat, finite-difference Hessian to precondition DFT's relaxation, 5 runs (5 atoms): 9 to 10 s each on 4 vCPUs (AMD EPYC), summing to 48 s.", "VASP, LAK relaxation in a fixed cell for the elastic constants, 5 runs (5 atoms, 450 k-points): from 34 s (1 step) to 2.5 min (3 steps) on 4 vCPUs (AMD EPYC), summing to 9.9 min.", "Together these used 43 vCPU-minutes."]}}